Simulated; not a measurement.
{"formula": "Y3Mg3PtAl2", "space_group": "P-62m", "property": "plasma frequency and Fermi velocity", "method": {"name": "r²SCAN", "program": "The DFT code and BoltzTraP2 26.3.1", "known_error": "In our tests on 28 metals, its plasma frequencies missed the measured ones by 13% in the median and were mostly too high, most of all in the magnets Fe and FeSn, at 1.7 and 2.6 times the measured."}, "notes": ["BoltzTraP2 interpolated the bands from 231 irreducible k-points. The sums over the Fermi surface are at 300 K, without spin–orbit coupling. The plasma frequency is Drude's, unscreened. All electrons are taken to have one mean free path λ, which isn't calculated. Correlations that make electrons heavier are left out."], "values": {"plasma_frequency_eV": 3.23, "rms_fermi_velocity_1e5_m_per_s": 3.87, "resistivity_times_mean_free_path_1e-16_ohm_m2": 20.1, "lowest_plasma_frequency_eV": 2.55, "highest_plasma_frequency_eV": 4.28, "resistivity_times_mean_free_path_along_best_axis_1e-16_ohm_m2": 12.1, "resistivity_times_mean_free_path_along_worst_axis_1e-16_ohm_m2": 30.1}, "structure": {"cell": {"a": 7.388, "c": 4.367}, "sites": [["Y", "3f", 0.4062, 0, 0], ["Mg", "3g", 0.7645, 0, 0.5], ["Pt", "1a", 0, 0, 0], ["Al", "2d", "1/3", "2/3", 0.5]], "relaxed_in": "r²SCAN", "starting_structure": "a calculated one from the Open Quantum Materials Database"}, "ground_state": {"method": "r²SCAN", "program": "dft", "energy_above_hull_meV_per_atom": 10, "magnetic_order": "none"}, "notes_on_the_results": {"notes": ["The plasma frequency is 2.55 eV in the ab plane and 4.28 along c, with a root mean square of 3.23. On their own k-mesh, these sums have 0.61 states per eV and atom at the Fermi level.", "The resistivity times λ is 30.1 × 10⁻¹⁶ Ω m² in the ab plane and 12.1 along c, with a harmonic mean of 20.1."]}, "run_times": {"this_property": ["r²SCAN single point with band energies, 2 runs (9 atoms, 243 k-points): 19 s (bands at 48 k-points) and 24 s (bands at 96 k-points) on 4 vCPUs (AMD EPYC).", "r²SCAN single point with band energies, 3 runs (9 atoms, 243 k-points): from 15 s (bands at 231 k-points) to 17 s (bands at 320 k-points) on 16 vCPUs (AMD EPYC), summing to 48 s.", "BoltzTraP2, band interpolation and Boltzmann transport, 3 runs (9 atoms, 6 bands): from 4 s (48 irreducible k-points) to 4 s (231 irreducible k-points) on 4 vCPUs (AMD EPYC), summing to 12 s.", "Together these used 16 vCPU-minutes."]}}